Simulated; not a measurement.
{"formula": "Sr2NiSi", "space_group": "Amm2", "property": "band gap", "method": {"name": "HSE06, without phonons or spin–orbit coupling", "program": "dft", "known_error": "In our tests HSE06 closed several narrow gaps, of up to 0.3 eV, and an optical one of 0.75 eV. A zero can also be false where the real crystal has a lower symmetry."}, "caution": "The crystal's structure or ground state is in some doubt; see the notes after the results.", "values": {"band_gap_eV": 0.0, "sizes_of_the_largest_moments_within_atomic_spheres_μB": {"Ni": 0.26}}, "structure": {"cell": {"a": 4.356, "b": 4.935, "c": 10.107}, "sites": [["Sr", "2a", 0, 0, 0], ["Sr", "2b", 0.5, 0, 0.3016], ["Ni", "2a", 0, 0, 0.6767], ["Si", "2b", 0.5, 0, 0.6213]], "relaxed_in": "r²SCAN", "starting_structure": "a calculated one from the Alexandria database"}, "ground_state": {"method": "r²SCAN", "program": "dft", "energy_above_hull_meV_per_atom": 99, "band_gap_eV": 0.0, "magnetic_order": "antiferromagnetic", "kind_of_order_is_decided_in_this_method": false}, "notes_on_the_results": {"notes": ["The remaining notes are on the crystal's structure and ground state.", "Another structure of this formula, one from Alexandria in space group R3m, lies 49 meV per atom below the crystal.", "The magnetic order is undecided, since the lowest states are too close to rank with confidence. Only some starts reach its moments, and DFT often gives such a metal moments that the real one lacks, so this one's may not be real."]}, "run_times": {"this_property": ["HSE06 single point with band energies (8 atoms, 80 k-points, bands at 13 k-points, spin-polarised): 48 s on 16 vCPUs (Intel Xeon)."]}}